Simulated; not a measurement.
{"formula": "Zr2RhSi", "space_group": "Pmc2_1", "property": "relaxed structure and formation energy", "method": {"name": "r²SCAN", "program": "dft", "known_error": "On alloys and other crystals with few anions or none in our tests, it missed measured formation enthalpies by 0.05 eV per atom and volumes by 1.5% on average. Its competing phases and elements may have used any of our builds. Put on one zero, their energies agreed within 0.13 meV per atom in nine of ten, but about one magnetic run in fifty ended in another state."}, "notes": ["A learned potential took the relaxation's first steps, and DFT finished it. No distortion of lower symmetry was looked for, except any that an order of spins or orbitals brings, so the crystal may be unstable against one.", "The hull is built from a list of measured and predicted phases of these elements, in the same method. Most of those were relaxed by a learned potential and then loosely by DFT, which in a few left the potential's cell as it was.", "In our tests the cohesive energies of 22 transition metals missed by 0.4 eV per atom on average, and a compound carries its elements' errors in proportion.", "The states at the Fermi level are averaged over about 0.1 eV.", "A label such as Zr1 counts that element's sites, in the structure's order.", "The formation energy is relative to ω-Zr (lower in r²SCAN than its usual form), fcc Rh and diamond Si.", "Our list of phases has no other structure of this formula, so none was compared."], "structure": {"cell": {"a": 3.938, "b": 5.427, "c": 6.86}, "sites": [["Zr", "2a", 0, 0.1209, 0], ["Zr", "2b", 0.5, 0.3833, 0.3515], ["Rh", "2a", 0, 0.391, 0.6278], ["Si", "2b", 0.5, 0.1097, 0.7177]], "relaxed_in": "r²SCAN", "before_relaxation": {"source": "a calculated one from the Open Quantum Materials Database", "space_group": "Pmc2_1", "cell": {"a": 4.028, "b": 5.448, "c": 6.717}, "sites": [["Zr", "2a", 0, 0.1205, 0], ["Zr", "2b", 0.5, 0.3833, 0.3482], ["Rh", "2a", 0, 0.3882, 0.6285], ["Si", "2b", 0.5, 0.1083, 0.7176]]}}, "values": {"formation_energy_eV_per_atom": -0.885, "energy_above_hull_meV_per_atom": 82, "cohesive_energy_eV_per_atom": 6.26, "band_gap_eV": 0.0, "states_at_fermi_level_per_eV_per_atom": 0.8, "unenhanced_sommerfeld_coefficient_mJ_per_K2_per_mol_of_atoms": 1.87, "density_g_per_cm3": 7.1, "volume_Å3_per_atom": 18.33, "magnetic_order": "none", "dimensions_of_bonding": 3, "is_polar": true, "nearest_neighbours_Å": {"Rh–Si": 2.57, "Zr–Rh": 2.73, "Zr–Si": 2.76}, "neighbours": {"Zr1": "4 Si (2 at 2.76 and 2 at 2.77 Å), 3 Rh (1 at 2.79, 1 at 2.91 and 1 at 2.94 Å) and 8 Zr at 3.42 to 3.67 Å", "Zr2": "4 Rh (2 at 2.73 and 2 at 2.78 Å), 3 Si (1 at 2.83, 1 at 2.90 and 1 at 2.92 Å) and 8 Zr at 3.42 to 3.66 Å", "Rh": "2 Si at 2.57 Å and 7 Zr at 2.73 to 2.94 Å", "Si": "2 Rh at 2.57 Å and 7 Zr at 2.76 to 2.92 Å"}, "shortest_distances_of_other_pairs_Å": {"Rh–Rh": 3.63, "Si–Si": 3.63}, "lowest_mixture_of_other_formulas": [{"formula": "Zr3Si2", "space_group": "P4/mbm", "share_of_atoms": 0.417, "formation_energy_eV_per_atom": -0.928, "structure_is_from": "the Materials Project"}, {"formula": "ZrRh", "space_group": "Pnma", "share_of_atoms": 0.333, "formation_energy_eV_per_atom": -0.871, "structure_is_from": "the Materials Project"}, {"formula": "ZrRhSi", "space_group": "Pnma", "share_of_atoms": 0.25, "formation_energy_eV_per_atom": -1.159, "structure_is_by_analogy": true}], "energy_above_that_mixture_meV_per_atom": 82}, "notes_on_the_results": {"notes": ["No lower state came from starting with parallel or opposed spins."]}, "run_times": {"relaxation_and_ground_state": ["The learned potential PET-MAD, first guess at the structure, which DFT may not use (8 atoms): 15 s on 4 vCPUs (AMD EPYC).", "r²SCAN single point, 10 runs (8 atoms): from 12 s (240 k-points, light settings) to 40 s (210 k-points, spin-polarised, light settings) on 4 vCPUs (Intel Xeon), summing to 4.1 min.", "r²SCAN single point, 4 runs (16 atoms, spin-polarised, light settings): from 12 s (112 k-points) to 29 s (128 k-points) on 16 vCPUs, summing to 81 s.", "r²SCAN relaxation (8 atoms, 240 k-points, 6 steps): 11 s on 16 vCPUs (Intel Xeon).", "r²SCAN single point with band energies (8 atoms, 280 k-points, bands at 256 k-points): 17 s on 16 vCPUs (Intel Xeon).", "Together these used 46 vCPU-minutes."]}}